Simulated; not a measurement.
{"formula": "C12H14CaN2O8", "space_group": "C2/m", "property": "electric field gradients and quadrupole couplings", "method": {"name": "r²SCAN+rVV10", "program": "dft", "known_error": "In our tests on 74 crystals, 83 quadrupole couplings of various elements lay typically 10% from the measured ones, and within 25% four times in five, though small ones can be far off."}, "notes": ["The gradients are for atoms at rest. Vzz is the tensor's principal value of largest size. A coupling is the size of eQVzz/h, for the isotope's tabulated quadrupole moment Q (Stone, IAEA, INDC(NDS)-0833, 2021). A site's number counts its element's sites in the structure's order.", "Our tests had no ²H, and no ¹⁴N in a molecule. Where water or a CH₃, NH₃ or NH₄ group turns, a measured coupling is an average, and can be far smaller.", "The remaining notes are on the crystal's structure and ground state.", "The gap in r²SCAN+rVV10 is typically 20 to 30% too narrow, by our tests."], "values": {"sites": {"Ca": {"Vzz_1e21_V_per_m2": -0.83, "asymmetry": 0.62, "isotope": "43Ca", "quadrupole_coupling_size_MHz": 0.821, "highest_NQR_line_MHz": 0.169}, "C1": {"Vzz_1e21_V_per_m2": 2.84, "asymmetry": 0.07}, "C2": {"Vzz_1e21_V_per_m2": 3.87, "asymmetry": 0.14}, "C3": {"Vzz_1e21_V_per_m2": 2.52, "asymmetry": 0.35}, "C4": {"Vzz_1e21_V_per_m2": 3.32, "asymmetry": 0.1}, "C5": {"Vzz_1e21_V_per_m2": 3.95, "asymmetry": 0.29}, "C6": {"Vzz_1e21_V_per_m2": 3.54, "asymmetry": 0.44}, "C7": {"Vzz_1e21_V_per_m2": 2.11, "asymmetry": 0.71}, "O1": {"Vzz_1e21_V_per_m2": -12.6, "asymmetry": 0.51, "isotope": "17O", "quadrupole_coupling_size_MHz": 7.82, "highest_NQR_line_MHz": 2.24}, "O2": {"Vzz_1e21_V_per_m2": -14.6, "asymmetry": 0.44, "isotope": "17O", "quadrupole_coupling_size_MHz": 9.04, "highest_NQR_line_MHz": 2.62}, "O3": {"Vzz_1e21_V_per_m2": -14.5, "asymmetry": 0.74, "isotope": "17O", "quadrupole_coupling_size_MHz": 8.97, "highest_NQR_line_MHz": 2.48}, "O4": {"Vzz_1e21_V_per_m2": -12.2, "asymmetry": 0.66, "isotope": "17O", "quadrupole_coupling_size_MHz": 7.55, "highest_NQR_line_MHz": 2.11}, "N": {"Vzz_1e21_V_per_m2": -7.14, "asymmetry": 0.46, "Vzz_axis": "at 86° to the line to its nearest atom, an H", "isotope": "14N", "quadrupole_coupling_size_MHz": 3.53, "highest_NQR_line_MHz": 3.06}, "H1": {"Vzz_1e21_V_per_m2": 2.93, "asymmetry": 0.06, "isotope": "2H", "quadrupole_coupling_size_MHz": 0.202, "highest_NQR_line_MHz": 0.155}, "H2": {"Vzz_1e21_V_per_m2": 2.84, "asymmetry": 0.02, "isotope": "2H", "quadrupole_coupling_size_MHz": 0.197, "highest_NQR_line_MHz": 0.148}, "H3": {"Vzz_1e21_V_per_m2": 2.68, "asymmetry": 0.06, "isotope": "2H", "quadrupole_coupling_size_MHz": 0.185, "highest_NQR_line_MHz": 0.142}, "H4": {"Vzz_1e21_V_per_m2": 3.52, "asymmetry": 0.15, "isotope": "2H", "quadrupole_coupling_size_MHz": 0.243, "highest_NQR_line_MHz": 0.192}, "H5": {"Vzz_1e21_V_per_m2": 2.81, "asymmetry": 0.07, "isotope": "2H", "quadrupole_coupling_size_MHz": 0.194, "highest_NQR_line_MHz": 0.149}, "H6": {"Vzz_1e21_V_per_m2": 2.81, "asymmetry": 0.06, "isotope": "2H", "quadrupole_coupling_size_MHz": 0.194, "highest_NQR_line_MHz": 0.149}, "H7": {"Vzz_1e21_V_per_m2": 2.98, "asymmetry": 0.2, "isotope": "2H", "quadrupole_coupling_size_MHz": 0.206, "highest_NQR_line_MHz": 0.165}, "H8": {"Vzz_1e21_V_per_m2": 3.87, "asymmetry": 0.13, "isotope": "2H", "quadrupole_coupling_size_MHz": 0.268, "highest_NQR_line_MHz": 0.209}}}, "structure": {"cell": {"a": 6.513, "b": 25.688, "c": 8.645, "beta": 105.22}, "sites": [["Ca", "4g", 0, 0.2043, 0], ["C", "4i", 0.1556, 0, 0.2659], ["C", "4i", 0.289, 0, 0.5977], ["C", "8j", 0.172, 0.312, 0.3678], ["C", "8j", 0.1885, 0.047, 0.3481], ["C", "8j", 0.187, 0.2017, 0.7421], ["C", "8j", 0.1926, 0.4051, 0.3851], ["C", "8j", 0.244, 0.4529, 0.4844], ["O", "8j", 0.0193, 0.1763, 0.7334], ["O", "8j", 0.1085, 0.4081, 0.238], ["O", "8j", 0.2533, 0.1332, 0.0335], ["O", "8j", 0.2522, 0.2619, 0.1586], ["N", "8j", 0.231, 0.3589, 0.4588], ["H", "4i", 0.107, 0, 0.1361], ["H", "4i", 0.3443, 0, 0.727], ["H", "8j", 0.0084, 0.3142, 0.2932], ["H", "8j", 0.1223, 0.3792, 0.885], ["H", "8j", 0.1634, 0.0829, 0.2798], ["H", "8j", 0.1769, 0.2799, 0.4512], ["H", "8j", 0.1664, 0.1449, 0.4299], ["H", "8j", 0.231, 0.3821, 0.0655]], "relaxed_in": "r²SCAN+rVV10", "starting_structure": "a measured one from the Crystallography Open Database"}, "ground_state": {"method": "r²SCAN+rVV10", "program": "dft", "energy_above_hull_meV_per_atom": 130, "magnetic_order": "none"}, "notes_on_the_results": {"notes": ["By Löwdin's projections, N's p orbital along the axis of Vzz holds 1.59 electrons, and the two across it 1.24 each on average. These counts move charge from anions to cations, so they compare only between sites with like neighbours, and to about 0.03 electron. In our tests such counts followed large changes of a gradient, but not always those of about 10%."]}, "run_times": {"this_property": ["r²SCAN+rVV10 single point with electric field gradients (74 atoms, 60 k-points): 26 s on 16 vCPUs (AMD EPYC).", "r²SCAN+rVV10 single point (74 atoms, 60 k-points): 46 s on 16 vCPUs (AMD EPYC).", "Together these used 19 vCPU-minutes."]}}